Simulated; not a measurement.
{"formula": "Zr2MoGe6", "space_group": "C222", "property": "plasma frequency and Fermi velocity", "method": {"name": "r²SCAN", "program": "The DFT code and BoltzTraP2 26.3.1", "known_error": "In our tests on 28 metals, its plasma frequencies missed the measured ones by 13% in the median and were mostly too high, most of all in the magnets Fe and FeSn, at 1.7 and 2.6 times the measured."}, "notes": ["BoltzTraP2 interpolated the bands from 594 irreducible k-points. The sums over the Fermi surface are at 300 K, without spin–orbit coupling. The plasma frequency is Drude's, unscreened. All electrons are taken to have one mean free path λ, which isn't calculated. Correlations that make electrons heavier are left out."], "values": {"plasma_frequency_eV": 3.59, "rms_fermi_velocity_1e5_m_per_s": 5.94, "resistivity_times_mean_free_path_1e-16_ohm_m2": 23.9, "lowest_plasma_frequency_eV": 3.42, "highest_plasma_frequency_eV": 3.73, "resistivity_times_mean_free_path_along_best_axis_1e-16_ohm_m2": 22.8, "resistivity_times_mean_free_path_along_worst_axis_1e-16_ohm_m2": 25.1}, "structure": {"cell": {"a": 5.036, "b": 8.809, "c": 6.894}, "sites": [["Zr", "4k", 0.25, 0.25, 0.6641], ["Mo", "2a", 0, 0, 0], ["Ge", "4g", 0, 0.3325, 0], ["Ge", "8l", 0.2424, 0.4207, 0.3233]], "relaxed_in": "r²SCAN", "starting_structure": "a calculated one from the Alexandria database"}, "ground_state": {"method": "r²SCAN", "program": "dft", "energy_above_hull_meV_per_atom": 102, "magnetic_order": "none"}, "notes_on_the_results": {"notes": ["The plasma frequency is 3.73 eV along c, 3.62 along b and 3.42 along a, with a root mean square of 3.59. On their own k-mesh, these sums have 0.24 states per eV and atom at the Fermi level.", "The resistivity times λ is 22.8 × 10⁻¹⁶ Ω m² along b, 24.1 along a and 25.1 along c, with a harmonic mean of 23.9."]}, "run_times": {"this_property": ["r²SCAN single point with band energies (9 atoms, 320 k-points, bands at 90 k-points): 41 s on 4 vCPUs (Intel Xeon).", "r²SCAN single point with band energies, 4 runs (9 atoms, 320 k-points): from 11 s (bands at 320 k-points) to 42 s (bands at 594 k-points) on 16 vCPUs, summing to 1.7 min.", "BoltzTraP2, band interpolation and Boltzmann transport, 3 runs (9 atoms, 5 bands): from 6 s (90 irreducible k-points) to 11 s (594 irreducible k-points) on 4 vCPUs (AMD EPYC), summing to 27 s.", "Together these used 32 vCPU-minutes."]}}